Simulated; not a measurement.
{"step": "a step that breaks Ga103–H258, Al147–O211, Al172–O222, O234–Al246 and F259–H260 and forms Ga100–O222, O112–Al137, O113–Al201, Al175–F259, Al181–F259, Al192–O255, Al201–O251 and H258–H260, which the search gave in place of Ga–H + HF → Ga–F + H₂", "site": "a dangling bond on Ga, backed by two As and one O", "place": "0.8 Å into the GaAs from interface 1, the upper cation-terminated (001) face of GaAs under Al₂O₃", "stack": "Al₂O₃ on Ga-terminated GaAs(001)", "model": "The clean cell has 257 atoms and is 11.3 × 11.3 Å in the plane. It repeats 18 Å of GaAs and 13 Å of amorphous Al₂O₃, with no vacuum. The cell is a periodic stack of 18 Å of GaAs(001), at its own r²SCAN lattice in the plane, and 13 Å of amorphous Al₂O₃, of about 3.2 g/cm³. The channel's two faces have 31 Ga–O and 2 Ga–H bonds. The film has just enough oxygen to close every shell. The learned potentials NEP89 and PET-MAD melted the film and cooled it over about 140 ps, with restraints that kept the faces' chosen bonds, the layers and a small dipole, and kept it from crystallising. It was chosen from several such quenches for a clean gap and a weak field in the channel, in r²SCAN. r²SCAN made and undid 24 defects in it, to let it settle, and relaxed its atoms and its period. A real interface has many local structures, and this is only one model.", "method": "Plane-wave PAW DFT in our DFT code, with waves that fade out about a cutoff of 510 eV and end at 561, the one k-point (¼, ¼, ¼) and 0.01 eV of Gaussian smearing. A model of springs sketched routes for this step, with its possible partners and the sides from which they meet. A learned potential followed those, and proposed 2 routes. The meta-GGA r²SCAN took a single point at each one's top, and relaxed the ends of each, with all atoms free in a fixed lattice. It ran a climbing-image nudged elastic band of five inner images on 2 of them, and the one with about the lowest top is given, with a preference for the named bonds and for low ends. The screened hybrid HSE06 then relaxed that route's ends and band again. The values in the double range-separated hybrid HISS are single points on HSE06's structures. The values in r²SCAN+rVV10 and the GGA RPBE are single points on r²SCAN's structures. The periodic images of each stage's fitted dipole are removed by this study's own model of layered dielectrics. Every functional's start, top and end were solved with a search for lower electronic states. This is one step at one site of one model, and another mechanism can be lower. The energies have no vibrations, tunnelling or temperature.", "known_errors": "Against 10 measured activation energies of H₂'s reaction with dangling bonds and of the H's loss, with zero-point terms, HSE06 was 0.35 eV off on average (16% of their size). That missed our marks, but beat predicting no change between like cases. The others' mean misses were: HISS 0.36 eV (17%), r²SCAN 0.39 eV (18%). At the Si and Ge of a channel, its barriers counted from H₂ in the gas were on average 0.33 eV too low (21%), and its energies to free an H atom 0.48 eV too high (18%). Some of the measured barriers count from H₂ dissolved in the oxide, which could move that first error by 0.1 eV (6%) either way. Those are all in Si, SiGe, SiC or SiO₂, and no other material's, passivant's or step's energy was checked. In 162 cases drawn at random, a wider search from another seed found a top over 0.1 eV lower in r²SCAN for 11, by up to 1.05 eV (65% of its barrier). In 124 cases, VASP's r²SCAN barrier on the same structures differed by 0.01 eV on average (0.9%). A site alone was relaxed once from the clean stack's structure, with no search for lower forms. ", "notes": ["The path was begun for the named step, so a more direct one between these ends can be much lower.", "In HSE06 the start reacted as it relaxed, so it was relaxed again with Ga103–F259 and H258–H260 held apart, at about a learned potential's distance. It is no minimum, and energies that count from it depend on that distance.", "In HSE06 the program warned that the band's barrier is doubtful.", "In HSE06 no point of the path is higher than its start, which stands for the top.", "In r²SCAN the start lies under 0.03 eV below the top, and so is hardly a minimum.", "In r²SCAN another route's end, with the products placed otherwise, lies 0.28 eV under this one's, so the barrier from there is that much higher.", "The two paths differ in whether Al147–O211, Al172–O222, O234–Al246, Al181–O211, Ga100–O222, O112–Al137, O113–Al201, Al192–O255 and Al201–O251 change, so some of the functionals' spread may come from that."], "conventions": "The reaction energy is the end's less the start's. Each is this route's own local minimum, with the reactants or the products side by side, and their lowest form can lie well under it. Atoms keep their numbers in the clean stack, but for added ones and the site's own H, which follow those, and z runs across the layers. Each near atom is given in one periodic image, so a bond may cross the cell's edge. An IAO charge is an atom's charge in our DFT code's intrinsic atomic orbitals.", "bonds_in_HSE06": {"broken": ["Ga103–H258", "Al147–O211", "Al172–O222", "O234–Al246", "F259–H260"], "formed": ["Ga100–O222", "O112–Al137", "O113–Al201", "Al175–F259", "Al181–F259", "Al192–O255", "Al201–O251", "H258–H260"]}, "barrier_eV": {"HSE06": 0.0, "HISS": 0.0, "r²SCAN": 0.01, "r²SCAN+rVV10": 0.01, "RPBE": 0.03}, "reverse_barrier_eV": {"HSE06": 1.22, "HISS": 1.19, "r²SCAN": 1.38, "r²SCAN+rVV10": 1.39, "RPBE": 1.25}, "reaction_energy_eV": {"HSE06": -1.22, "HISS": -1.19, "r²SCAN": -1.37, "r²SCAN+rVV10": -1.38, "RPBE": -1.22}, "eV over the neutral passivated site alone and HF in the gas": {"start": {"HSE06": 0.94, "HISS": 0.79, "r²SCAN": 0.78, "r²SCAN+rVV10": 0.62, "RPBE": 1.43}, "top": {"HSE06": 0.94, "HISS": 0.79, "r²SCAN": 0.79, "r²SCAN+rVV10": 0.63, "RPBE": 1.46}, "end": {"HSE06": -0.28, "HISS": -0.4, "r²SCAN": -0.59, "r²SCAN+rVV10": -0.76, "RPBE": 0.21}}, "agreement_of_the_functionals": {"spread_of_the_barrier": "0.03 eV, where HSE06's barrier is 0.00 eV", "all_give_the_reaction_energy_one_sign": true}, "paths": {"HSE06": {"distance_along_it_angstrom": [0.0, 2.11, 3.0, 4.01, 5.04, 5.98], "uncorrected_energy_eV": [0.0, -0.33, -0.96, -1.09, -1.09, -1.18, -1.2], "lengths_angstrom": {"Ga100–O222": [2.89, 2.88, 2.86, 2.78, 2.18, 2.03, 2.0], "Ga103–H258": [1.62, 1.6, 1.77, 2.08, 2.09, 2.16, 2.18], "Ga103–F259": [2.61, 3.0, 3.45, 3.81, 3.92, 4.48, 4.5], "O112–Al137": [2.48, 2.5, 2.56, 2.34, 2.0, 1.95, 1.94], "O113–Al201": [2.65, 2.68, 2.69, 2.41, 2.08, 1.94, 1.93], "Al147–O211": [2.11, 2.12, 2.22, 2.32, 2.25, 2.35, 2.43], "Al172–O222": [2.05, 2.04, 2.03, 2.09, 2.64, 2.81, 2.86], "Al175–F259": [5.04, 3.96, 3.4, 3.05, 2.88, 1.98, 1.92], "Al181–F259": [3.38, 2.46, 1.79, 1.77, 1.77, 1.87, 1.92], "Al192–O255": [2.64, 2.7, 2.75, 2.77, 2.7, 2.35], "Al201–O251": [2.79, 2.79, 2.8, 2.68, 2.34, 2.17, 2.12], "O234–Al246": [2.2, 2.19, 2.17, 2.3, 2.52, 2.56, 2.58], "H258–H260": [1.17, 1.11, 0.81, 0.79, 0.78, 0.78, 0.76], "F259–H260": [0.99, 1.02, 2.19, 2.63, 2.39]}}, "r²SCAN": {"distance_along_it_angstrom": [0.0, 0.55, 1.71, 2.97, 4.1, 5.23, 6.38], "uncorrected_energy_eV": [0.0, 0.01, -0.06, -0.65, -1.2, -1.35], "lengths_angstrom": {"Ga103–H258": [1.63, 1.63, 1.61, 1.63, 2.11, 2.16, 2.17], "Ga103–F259": [2.61, 2.63, 2.75, 3.16, 3.94, 4.39, 4.48], "Al175–F259": [5.04, 5.05, 4.67, 3.67, 2.9, 2.18, 1.91], "Al181–O211": [2.55, 2.79, 2.82, 2.82, 2.73], "Al181–F259": [3.54, 3.49, 3.13, 2.08, 1.79, 1.83, 1.92], "H258–H260": [1.17, 1.18, 1.13, 0.96, 0.78, 0.77, 0.76], "F259–H260": [1.01, 1.01, 1.02, 1.16, 2.37]}}}, "hydrogen's_vibrations_in_r²SCAN": {"moving_atoms_with_all_others_held": ["H258", "H260"], "harmonic_modes_per_cm": {"start": [457, 879, 1080, 1286, 1607, 2316], "top": [451, 881, 1081, 1287, 1614, 2330], "end": [238, 299, 415, 637, 786, 4097]}, "note": "The top's unstable mode needs atoms that are held here, so it isn't among these, and the top's zero-point term keeps a mode too many.", "zero_point_energy_to_add_eV": {"barrier": {"H": 0.001, "D": 0.001}, "reverse_barrier": {"H": 0.073, "D": 0.051}, "reaction_energy": {"H": -0.072, "D": -0.051}}}, "rates": {"about": "Estimates as (kT/h) exp(−barrier/kT), with any zero-point term above, and with no entropy or tunnelling. They are for atoms that already lie as at that end, so the supply of a reactant isn't in them. A barrier under 0.15 eV has none, nor has a path with no top between its ends, or an end that is held or that lies over a dip. The isotope ratio is from the harmonic partition functions of the modes above. An error of 0.1 eV is a factor of 18 at 125 °C, and of 6 at 400 °C.", "reverse at 125 °C": {"log10_per_second": {"r²SCAN": -5.5, "r²SCAN+rVV10": -5.6, "RPBE": -3.8}, "spread_in_decades": 1.8, "rate_over_that_with_D_for_every_moving_H": 0.9}, "reverse at 400 °C": {"log10_per_second": {"r²SCAN": 2.3, "r²SCAN+rVV10": 2.2, "RPBE": 3.2}, "spread_in_decades": 1.0, "rate_over_that_with_D_for_every_moving_H": 1.1}}, "electrons_in_HSE06": {"gap of GaAs, eV": 1.25, "start": {"iao_charges": {"H258": -0.15, "F259": -0.47, "H260": 0.39, "Ga103": 0.45}}, "top": {"iao_charges": {"H258": -0.15, "F259": -0.47, "H260": 0.39, "Ga103": 0.45}}, "end": {"iao_charges": {"H258": 0.07, "F259": -0.52, "H260": 0.05, "Ga103": 0.55}}}, "ends_in_HSE06": {"start": [{"atom": "H258", "bonds_angstrom": {"Ga103": 1.615}}, {"atom": "F259", "bonds_angstrom": {"H260": 0.994}}, {"atom": "H260", "bonds_angstrom": {"F259": 0.994}}, {"atom": "Ga103", "bonds_angstrom": {"H258": 1.615, "O106": 1.901, "As92": 2.402, "As93": 2.457}, "bond_angles_degrees": [95.7, 107.5, 107.6, 108.2, 112.5, 124.8]}], "end": [{"atom": "H258", "bonds_angstrom": {"H260": 0.761}}, {"atom": "F259", "bonds_angstrom": {"Al181": 1.915, "Al175": 1.917}, "bond_angles_degrees": [97.4]}, {"atom": "H260", "bonds_angstrom": {"H258": 0.761}}, {"atom": "Ga103", "bonds_angstrom": {"O106": 1.847, "As92": 2.353, "As93": 2.408}, "bond_angles_degrees": [109.9, 120.2, 125.2]}]}, "near_atoms_in_HSE06_angstrom": {"start": {"H260": [0.0, 0.0, 0.0], "F259": [-0.43, -0.53, -0.72], "H258": [0.69, 0.68, 0.66], "Ga103": [1.43, -0.63], "O110": [-1.8, -1.04, 1.53], "Al181": [-0.24, -1.16, 2.59], "Ga98": [-2.2, -0.04], "O242": [1.65, -1.04, 2.48], "As93": [2.43, -0.24, -2.02], "As92": [-0.42, 2.47, -1.96], "O211": [0.68, 1.55, 2.8], "O106": [2.16, 2.81, 0.34], "As90": [-0.52, -3.15, -1.73], "As89": [-3.27, -0.4, -1.64], "Ga85": [0.88, -1.75, -3.2], "Ga84": [-1.83, 0.91, -3.2], "O105": [2.37, -2.97, 0.25], "O112": [-0.61, 3.67, 1.04], "O255": [-1.09, -0.16, 3.75], "Al137": [1.53, 2.96], "Al150": [-0.98, 1.74, 3.45], "Ga100": [-1.83, 3.59, -0.33], "Al147": [2.49, 0.52, 3.18], "Al192": [-3.36, -0.07, 2.42], "Al200": [2.84, -2.39, 1.9], "O233": [-0.22, -2.86, 3.09], "Ga101": [1.19, -4.32, -0.47], "O179": [3.05, 2.69], "O113": [0.1, -4.85, 0.89], "Al175": [0.57, -4.34, 2.42], "Ga104": [3.82, 3.53, -0.25], "Ga87": [1.09, 4.0, -3.15], "Al201": [-1.18, 4.68, 2.34], "O155": [2.27, -4.14, 2.69], "O251": [1.53, 4.5, 2.96], "O222": [-2.81, 5.12, 1.91], "Al246": [4.57, 2.97, 2.9], "Al172": [-4.47, 4.11, 1.26], "O234": [-4.69, 3.69, 3.04]}, "top, those over 0.1 Å from the start": {}, "end, those over 0.1 Å from the start": {"H260": [0.59, -0.25, 0.23], "F259": [0.21, -2.39, 1.23], "H258": [0.0, 0.21, 0.36], "Ga103": [1.28, 1.41], "O110": [-1.84, -0.91, 1.43], "Al181": [-0.27, -1.07, 2.52], "O242": [1.79, -0.98], "As93": [2.47, -0.37, -2.04], "As92": [-0.61, 2.53, -1.8], "O211": [0.42, 1.4, 2.57], "O106": [2.49, 0.28], "As90": [-0.45, -3.15, -1.62], "O105": [2.57, -3.07, 0.25], "O112": [-0.28, 3.64, 1.0], "O255": [-1.43, -0.12, 3.66], "Al137": [1.26, 2.89, 1.92], "Al150": [-1.06, 1.9, 3.4], "Ga100": [-1.96, 3.91, 0.15], "Al147": [2.58, 0.48, 3.19], "Al192": [-3.22, -0.01, 2.52], "O233": [-0.25, -2.57, 3.5], "Ga101": [1.26, -4.36, -0.33], "O179": [2.8, 2.17, 2.73], "O113": [0.23, -4.95, 1.1], "Al175": [0.5, -3.84, 2.44], "Ga104": [3.72, 3.37, -0.28], "Ga87": [1.02, 3.91, -3.08], "Al201": [-0.51, 4.99, 2.19], "O155": [-3.96, 2.71], "O251": [1.47, 4.54, 2.81], "O222": [-2.26, 5.23, 1.63], "Al246": [4.31, 2.96, 2.97], "Al172": [-4.79, 3.96, 1.22], "O234": [-4.6, 3.84, 2.99]}}, "other_routes_in_r²SCAN": ["Its top lies 0.14 eV over the given one's."], "run_times": ["r²SCAN relaxation in our DFT code (257 atoms): 99 s on 16 vCPUs (AMD EPYC).", "r²SCAN single point with a search for lower states in our DFT code, 4 runs (257 to 259 atoms): 109 to 372 s each on 32 vCPUs (AMD EPYC, Intel Xeon).", "sketches of the reaction's routes from a model of springs: 6 s on 2 vCPUs (AMD EPYC).", "searches for saddles and their ends with a learned potential, and not DFT (259 atoms): 58 s on one shared H100.", "r²SCAN single point in our DFT code, 2 runs (259 atoms): 102 to 235 s each on 16 vCPUs (Intel Xeon).", "r²SCAN relaxation of a reaction's end in our DFT code, 4 runs (259 atoms): 283 to 653 s each on 16 vCPUs (AMD EPYC, AMD EPYC 9755, Intel Xeon).", "r²SCAN elastic band in our DFT code, 2 runs (259 atoms): 1,831 to 2,868 s each on 32 vCPUs (Intel Xeon).", "r²SCAN relaxation of a reaction's end in our DFT code (257 atoms): 21 s on one H100.", "r²SCAN single point with a search for lower states in our DFT code (257 atoms): 23 s on one H100.", "HSE06 relaxation in our DFT code (257 atoms): 25 s on one H200.", "HSE06 single point with a search for lower states in our DFT code (257 atoms): 46 s on one H200.", "HSE06 relaxation of a reaction's end in our DFT code, 4 runs (257 to 259 atoms): 21 to 65 s each on one H100.", "HSE06 elastic band in our DFT code (259 atoms): 138 s on one H100.", "HSE06 single point with a search for lower states in our DFT code, 3 runs (257 to 259 atoms): 51 to 55 s each on one H100.", "HISS single point with a search for lower states in our DFT code, 3 runs (257 to 259 atoms): 68 to 88 s each on one H100.", "HISS single point with a search for lower states in our DFT code (257 atoms): 120 s on one H200.", "RPBE single point with a search for lower states in our DFT code, 4 runs (257 to 259 atoms): 93 to 483 s each on 32 vCPUs (AMD EPYC, Intel Xeon).", "RPBE single point with a search for lower states in our DFT code (257 atoms): 14 s on one H100.", "r²SCAN+rVV10 single point with a search for lower states in our DFT code, 4 runs (257 to 259 atoms): 133 to 404 s each on 32 vCPUs (AMD EPYC, Intel Xeon).", "r²SCAN+rVV10 single point with a search for lower states in our DFT code (257 atoms): 14 s on one H100.", "r²SCAN displacements of hydrogen in our DFT code, 3 runs (259 atoms): 608 to 1,097 s each on 16 vCPUs (AMD EPYC, Intel Xeon)."]}